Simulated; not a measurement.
{"formula": "FeTiO3", "space_group": "Pnma", "property": "surface energy and band edges", "of": {"face": "(1 0 0)", "termination": "2 O, with O at 0.62 Å beneath it as cut"}, "method": {"name": "r²SCAN+U (U = 2.5 eV on Fe and 1.4 eV on Ti) on a slab, with HSE06 for the band edges that are marked so", "program": "dft", "known_error": "Magnets with a gap are untested, and on ten faces of other crystals ionisation energies were on average 0.8 eV too low in r²SCAN and 0.4 eV off in HSE06, and up to 1.7 and 1.1 too low. No slab in those tests had a U."}, "notes": ["The slab was started in the crystal's magnetic order, and no other was tried at the face.", "The moments are sizes, for each element's outermost atoms, however deep those lie. Each is within a sphere whose radius is about 0.4 of its atom's shortest bond, so a change in that bond at the face changes the value by that alone.", "The slab is bare and stoichiometric. A learned potential (PET-OMat) chose its cut and starting positions, from which r²SCAN+U relaxed it, with its middle held. A reconstruction may have been missed.", "The remaining notes are on the crystal's structure and ground state.", "In our tests on oxides, the gap in r²SCAN with a U missed measured ones by 0.5 eV on average, and was about as often too wide as too narrow.", "r²SCAN+U can choose the wrong magnetic order, or give one to a crystal that really has none."], "caution": "Some of these results are doubtful; see the notes after them.", "values": {"surface_energy_J_per_m2": null, "ionisation_energy_eV": 5.39, "electron_affinity_eV": 3.91, "ionisation_energy_hse06_eV": 5.6, "electron_affinity_hse06_eV": 3.61, "gap_at_face_eV": 1.48, "tensile_surface_stress_averaged_over_directions_N_per_m": 1.4, "outer_atoms_move_out_from_slab_middle_A": {"O": 0.05}, "moment_within_spheres_of_topmost_atoms_μB": {"Fe": 3.37}, "their_moment_within_spheres_in_the_crystal_μB": {"Fe": 3.42}}, "structure": {"cell": {"a": 5.224, "b": 7.477, "c": 5.193}, "sites": [["Fe", "4c", 0.0374, 0.25, 0.5108], ["Ti", "4a", 0, 0, 0], ["O", "4c", 0.4395, 0.25, 0.6056], ["O", "8d", 0.1794, 0.5573, 0.6743]], "relaxed_in": "r²SCAN+U (U = 2.5 eV on Fe and 1.4 eV on Ti)", "starting_structure": "a calculated one from the Open Quantum Materials Database", "slab": {"atoms": 60, "thickness_A": 15.7, "surface_cell": {"a": 5.19, "b": 7.48, "gamma": 90.0}}}, "ground_state": {"method": "r²SCAN+U", "program": "dft", "energy_above_hull_meV_per_atom": 63, "magnetic_order": "antiferromagnetic"}, "notes_on_the_results": {"notes": ["Those differ slightly, which adds to the error of any difference between the runs, and can by itself fail a check.", "Relaxed in a learned potential, the crystal would itself distort in this face's cell. That may have lowered the surface energy by up to 0.10 J/m², so it isn't given as a value. The slab's free planes may have distorted too, so its other values are less sure.", "The surface energy isn't converged with thickness, or else the two slabs' spins or orbitals are in different states: a thinner slab gives 1.08 J/m².", "In HSE06 the crystal and the slab may have their open shells in different states, so its band edges are less sure.", "The surface stress isn't converged with thickness: a thinner slab gives 1.7 N/m.", "The cut breaks 10.3 Ti–O (1.95 Å) and 5.2 Fe–O (2.16 Å) bonds per nm², besides 10.3 Fe–O (2.71 Å) contacts, for the two new faces together.", "In the slab's middle, the orbitals that have a U started from the crystal's own filling. Near its faces they went on from a thinner slab's, which had started from that too. The free atoms were slightly shaken. Some or all of the outer Fe ions ended in another filling than the crystal's. The outer ions' other fillings weren't searched, and one may lie lower.", "The remaining notes are on the crystal's structure and ground state.", "The crystal lies 63 meV per atom above another structure of this formula, one from the Materials Project in space group P-1."]}, "run_times": {"this_property": ["The learned potential PET-OMat, first guess at the structure, which DFT may not use (20 atoms): 14 s on 4 vCPUs (AMD EPYC).", "The learned potential PET-OMat, screening and relaxations of candidate slabs, 4 runs: from 1.7 min (at most 96 atoms, 1 face) to 6.1 min (at most 200 atoms, 3 faces) on 16 vCPUs, summing to 14 min.", "r²SCAN+U relaxation in a fixed cell, 10 runs (spin-polarised): from 87 s (20 atoms, 64 k-points, 9 steps) to 23 min (120 atoms, 8 k-points, cell with vacuum, 11 steps) on 16 vCPUs, summing to 1.7 h.", "r²SCAN+U single point, 3 runs (20 atoms, spin-polarised): from 50 s (60 k-points) to 57 s (64 k-points) on 4 vCPUs (Intel Xeon), summing to 2.7 min.", "r²SCAN+U single point, 10 runs (spin-polarised, cell with vacuum): from 19 s (40 atoms, 12 k-points) to 4.8 min (120 atoms, 8 k-points) on 16 vCPUs, summing to 20 min.", "r²SCAN+U single point with band energies, 3 runs (spin-polarised, cell with vacuum): from 3.8 min (60 atoms, 12 k-points, bands at 29 k-points) to 11 min (100 atoms, 12 k-points, bands at 22 k-points) on 16 vCPUs (Intel Xeon), summing to 24 min.", "r²SCAN+U single point with band energies (20 atoms, 32 k-points, bands at 1 k-point, spin-polarised): 34 s on 4 vCPUs (Intel Xeon).", "r²SCAN+U relaxation in a fixed cell, with its SCF unconverged (40 atoms, 12 k-points, spin-polarised, cell with vacuum): 14 min on 16 vCPUs (Intel Xeon).", "r²SCAN+U relaxation in a fixed cell (40 atoms, 12 k-points, spin-polarised, cell with vacuum, 7 steps): 33 min on 32 vCPUs (Intel Xeon).", "HSE06 single point with band energies (20 atoms, 32 k-points, bands at 3 k-points, spin-polarised): 63 s on 16 vCPUs (AMD EPYC).", "HSE06 single point (40 atoms, 6 k-points, spin-polarised, cell with vacuum): 35 min on 16 vCPUs (Intel Xeon).", "HSE06 single point, unfinished (60 atoms, 6 k-points, spin-polarised, cell with vacuum): 20 h on 16 vCPUs (Intel Xeon).", "Together these used 393 vCPU-hours.", "These runs were for 5 cuts of its faces together."]}}